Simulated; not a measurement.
{"formula": "ZrCu2P2", "space_group": "P-3m1", "property": "Seebeck coefficient against doping and temperature", "of": {"carriers": "electrons"}, "method": {"name": "Boltzmann equation at a constant relaxation time, on r²SCAN's bands with spin–orbit coupling", "program": "The DFT code and BoltzTraP2 26.3.1", "known_error": "In our tests on six undoped semimetals at 300 K, it had the wrong sign in four, and missed the measured coefficients by 9 to 177 μV/K. In later tests with the DFT code on ScAs and WSi₂, whose bands overlap by over 1 eV, it had the right signs, and missed their small coefficients by up to 7 μV/K. Our only test on a doped crystal whose bands overlap by over 0.1 eV in r²SCAN was Cu₃SbSe₄, which is really a semiconductor, and there it missed measured coefficients by up to 340 μV/K."}, "notes": ["Each mass is that of one parabolic band with as many electrons and the same conductivity or Seebeck coefficient. Those are of the electrons alone, and count the undoped crystal's own among them.", "The values without an axis are for grains of all orientations side by side.", "While one sign of carrier conducts, the coefficient depends on how the relaxation time changes with energy, and not on its length. The second set of values has scattering in proportion to the density of states, which in doped crystals missed measurements by more, nearly always falling short, and sometimes had the wrong sign. Among undoped semimetals it had the measured sign in CoSi, NbP, NbAs, TaAs and ScAs, but on r²SCAN's bands not in Fe₂VAl.", "Doping only moves the Fermi level in the static crystal's bands, which is crude at 10²¹ per cm³. Phonon drag and polarons are left out, and whether the crystal can be so doped or so heated isn't calculated."], "caution": "Some of these results are doubtful; see the notes after them.", "values": {"net_doping_per_cm3": [1e+18, 1e+19, 1e+20, 1e+21], "seebeck_coefficient_microvolt_per_K": {"300 K": [-2, -2, -3, -5], "600 K": [-3, -3, -4, -8], "900 K": [-3, -3, -4, -12]}, "seebeck_coefficient_with_scattering_by_density_of_states_microvolt_per_K": {"300 K": [2, 2, 2, 6], "600 K": [7, 7, 7, 13], "900 K": [12, 12, 12, 18]}, "seebeck_coefficient_by_axis_microvolt_per_K": {"a": {"300 K": [4, 4, 3, -4], "600 K": [8, 8, 7, -6], "900 K": [12, 11, 10, -6]}, "c": {"300 K": [-10, -10, -10, -6], "600 K": [-17, -17, -17, -12], "900 K": [-22, -22, -22, -19]}}, "conductivity_over_relaxation_time_1e18_per_ohm_m_s": {"300 K": [150, 150, 150, 160], "600 K": [150, 150, 150, 160], "900 K": [150, 150, 160, 160]}, "conductivity_over_relaxation_time_by_axis_1e18_per_ohm_m_s": {"a": {"300 K": [120, 120, 120, 120], "600 K": [130, 130, 120, 120], "900 K": [130, 130, 130, 130]}, "c": {"300 K": [200, 200, 210, 240], "600 K": [200, 200, 210, 230], "900 K": [200, 200, 210, 230]}}, "undoped_seebeck_coefficient_microvolt_per_K": {"300 K": -2, "600 K": -3, "900 K": -3}, "undoped_seebeck_coefficient_with_scattering_by_density_of_states_microvolt_per_K": {"300 K": 2, "600 K": 7, "900 K": 12}, "undoped_seebeck_coefficient_by_axis_microvolt_per_K": {"a": {"300 K": 4, "600 K": 8, "900 K": 12}, "c": {"300 K": -10, "600 K": -17, "900 K": -22}}, "undoped_conductivity_over_relaxation_time_1e18_per_ohm_m_s": {"300 K": 150, "600 K": 150, "900 K": 150}, "undoped_conductivity_over_relaxation_time_by_axis_1e18_per_ohm_m_s": {"a": {"300 K": 120, "600 K": 130, "900 K": 130}, "c": {"300 K": 200, "600 K": 200, "900 K": 200}}, "undoped_carriers_of_each_sign_per_cm3": {"300 K": 6.9e+20, "600 K": 7.3e+20, "900 K": 7.9e+20}, "fermi_level_above_the_conduction_band_bottom_eV": {"300 K": [0.36, 0.36, 0.38, 0.49], "600 K": [0.36, 0.36, 0.37, 0.49], "900 K": [0.36, 0.36, 0.37, 0.48]}, "conductivity_mass_in_electron_masses": {"300 K": [0.25, 0.25, 0.26, 0.33], "600 K": [0.27, 0.27, 0.27, 0.34], "900 K": [0.29, 0.29, 0.3, 0.36]}, "seebeck_mass_in_electron_masses": {"300 K": [0.67, 0.67, 0.68, 0.76], "600 K": [0.7, 0.7, 0.71, 0.79], "900 K": [0.75, 0.75, 0.75, 0.84]}, "highest_power_factor_over_relaxation_time_1e10_W_per_m_K2_s": {"300 K": 0.35, "600 K": 1.2, "900 K": 2.4}, "doping_at_that_power_factor_per_cm3": {"300 K": 9e+20, "600 K": 1e+21, "900 K": 1e+21}, "seebeck_coefficient_at_that_power_factor_microvolt_per_K": {"300 K": -5, "600 K": -8, "900 K": -12}, "overlap_of_these_bands_eV": 0.76}, "structure": {"cell": {"a": 3.799, "c": 6.161}, "sites": [["Zr", "1a", 0, 0, 0], ["Cu", "2d", "1/3", "2/3", 0.3614], ["P", "2d", "1/3", "2/3", 0.748]], "relaxed_in": "r²SCAN", "starting_structure": "a calculated one from the Materials Project"}, "ground_state": {"method": "r²SCAN", "program": "dft", "energy_above_hull_meV_per_atom": 0, "magnetic_order": "none"}, "notes_on_the_results": {"notes": ["The undoped crystal's own electrons and holes change the coefficient by 10 μV/K or more up to 10²¹ per cm³ at 300 K, up to 10²¹ at 600 K and up to 10²¹ at 900 K, and the second set's often at heavier doping and lower temperature too. Those values hang on the overlap, and on giving electrons and holes the same relaxation time. r²SCAN can close a real gap. HSE06 gives these bands no gap.", "The bands have an overlap of 0.76 eV, against an overlap of 0.77 eV without spin–orbit coupling. A narrow gap or an overlap can change much with the method, and these results with it.", "Within 0.3 eV of their bottom, the conduction bands have minima at L (3 valleys). Valleys with a barrier of under 15 meV between them count as one.", "BoltzTraP2 interpolated the bands from 629 k-points that symmetry leaves distinct, and misses further points in and around the overlap by about 6 meV.", "If the real crystal has a gap, even HSE06 may leave it too narrow or closed, since the structure was relaxed without one, which can move the bonds that set it.", "The undoped values hang on the overlap, and the coefficient above all on the assumption that electrons and holes have the same relaxation time. At 300, 600 and 900 K the two sets disagree even in its sign, so the bands alone don't settle it.", "The highest power factor is sought among the dopings of 10¹⁷ to 10²¹ per cm³ that give the coefficient the carriers' own sign, and leave the Fermi level within 0.5 eV of the overlap. At 600 and 900 K it is still rising at one of those limits. At 300, 600 and 900 K its coefficient is under 100 μV/K in size, so the carriers' own conduction of heat would leave a poor thermoelectric."]}, "run_times": {"this_property": ["r²SCAN+SOC single point with band energies, 4 runs (5 atoms, 847 k-points): from 9 s (bands at 55 k-points) to 19 s (bands at 281 k-points) on 16 vCPUs (AMD EPYC), summing to 58 s.", "BoltzTraP2, band interpolation and Boltzmann transport (5 atoms, 6 bands, 629 irreducible k-points): 50 s on 4 vCPUs (AMD EPYC).", "BoltzTraP2, band interpolation and search for valleys (5 atoms, 6 bands, 629 irreducible k-points): 41 s on 4 vCPUs (AMD EPYC).", "Together these used 22 vCPU-minutes."]}}